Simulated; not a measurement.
{"formula": "Au2(Se2O5)(SeO3)2", "space_group": "C2/c", "property": "point defect", "of": {"defect": "F on O's site", "site": ["O", "8f", 0.1285, 0.0451, 0.7537]}, "method": {"name": "r²SCAN supercell at one k-point, searched from several starting structures in PBEsol, corrected for its size, and set against HSE06's band edges", "program": "VASP 6.6.1, with our DFT code for the band edges and the permittivity, and pydefect 0.10.1 for the correction"}, "notes": ["The remaining notes are on the crystal's structure and ground state.", "In our tests on compounds of Rh, Ir, Pd, Pt or Au with oxygen or a halogen, the gap in r²SCAN was typically 30 to 50% narrower than HSE06's, which may itself be too wide."], "caution": "Some of these results are doubtful; see the notes after them.", "structure": {"cell": {"a": 20.503, "b": 4.189, "c": 13.412, "beta": 115.25}, "sites": [["Au", "4a", 0, 0, 0], ["Au", "4c", 0.25, 0.25, 0], ["Se", "8f", 0.0757, 0.2509, 0.2486], ["Se", "8f", 0.1675, 0.2377, 0.5877], ["O", "4e", 0, 0.0173, 0.25], ["O", "8f", 0.0342, 0.3575, 0.1096], ["O", "8f", 0.0966, 0.0102, 0.499], ["O", "8f", 0.1285, 0.0451, 0.7537], ["O", "8f", 0.1772, 0.4122, 0.4777], ["O", "8f", 0.2337, 0.0501, 0.1243]], "relaxed_in": "r²SCAN", "starting_structure": "a measured one from the Crystallography Open Database"}, "values": {"host_band_gap_eV": 2.98, "stable_charges": [1, 0], "further_charges_may_be_stable": true, "transition_levels": [{"charges": "+1/0", "above_valence_band_eV": null, "below_conduction_band_eV": null}], "formation_energy_with_fermi_level_at_valence_band_top_eV": {"+1": -1.3, "0": null, "-1": 3.86}, "formation_energy_with_fermi_level_in_mid_gap_eV": 0.19, "growth_for_these_energies": {"chemical_potentials_from_elements_at_0_K_eV": {"F": -2.04, "O": -0.44}, "in_equilibrium_with": ["elemental Au", "solid SeO₂ from the Materials Project", "solid SeOF₂ from the Materials Project"]}, "unpaired_electrons": {"+1": 0, "0": 1}}, "ground_state": {"method": "r²SCAN", "program": "our DFT code", "energy_above_hull_meV_per_atom": 0, "magnetic_order": "none"}, "notes_on_the_results": {"notes": ["Charges from +1 to −1 were calculated, in a supercell of 102 atoms whose images lie 12.0 Å apart. There, at one mean-value k-point, away from Γ, VASP relaxed 13 defect structures with PBEsol, and then, with r²SCAN, the best at each charge that the defect held. A relaxation stops, often at its first step in the second functional, once it is predicted to gain under 4 meV more in the first or 8 meV in the second, and that gain is counted. One that runs out of steps may have up to 50 meV left. The size correction (after Kumagai and Oba) uses a static permittivity of 5.4 to 10.7 by axis. Of three sites it is on the one that is lowest at a charge of +1, by 0.22 and 1.09 eV in PBEsol. Its other charges were started only there, and on another site its levels may differ. Of the six sites that O has, only three were calculated.", "Aligned by the mean electrostatic potential, HSE06's valence-band top lies 0.64 eV below r²SCAN's, and its conduction-band bottom 0.46 eV above r²SCAN's, whose gap is 1.88 eV with the supercell's settings. These values leave out spin–orbit coupling, which widens the ground state's gap by 0.05 eV. Unless it is said below, a deep level stays put while those edges move, so its depth changes by that edge's shift.", "It isn't known whether the defect can turn negative.", "At a charge of +1, it has 1 Se at 1.77 Å, where O had 1 Se at 1.63 Å, and lies 0.3 Å off the site. At a charge of 0 the defect has the localised electron. 45% of its orbital is on one Au, with 37% in all on four O nearby. The Au's 4 bonds to O, of 1.98 to 2.05 Å, lengthen by between 0.08 and 0.17 Å.", "At a charge of −1 it or the atoms near it can rearrange, but the best such structure that was found misses being stable by 0.26 eV where it comes nearest: it has 2 Se at 2.05 to 2.48 Å, where O had 1 Se at 1.63 Å, and lies 1.0 Å off the site.", "By these energies the crystal can't form from O₂ at 1000 K and 1 bar (−1.10 eV for O), so the growth that needs the least of that gas is taken, whether or not it is the best.", "The following capture's numbers are only for information, and aren't settled, since the energy of one of its two charges isn't. At a charge of 0 the defect can capture a hole from the valence-band top, which frees 1.93 eV. The atoms then move, by 2.7 amu^½ Å in mass-weighted distance, and give 0.68 eV to phonons, so the emission peaks at 1.25 eV. Of that relaxation, 0.14 eV is the correction for the cell's size, mostly for the ions' polarisation beyond it. The motion and its forces are only those within the cell. By the forces that set off that motion, the phonons' mean energy is 66 meV, and so the Huang–Rhys factor is 10. That makes the band 0.50 eV wide at half its height in the cold, and 0.54 eV at 300 K. The two states' parabolas cross 0.57 eV up, which is the classical barrier to capture without light. Any error in HSE06's gap passes into these energies.", "At a charge of 0 the electron is loosely trapped. In our tests such ones came out up to 1.1 eV deeper than in HSE06, so that charge's energy and levels aren't settled.", "These numbers aren't settled, and are only for information. With the Fermi level at the valence-band top, the formation energy came out at 0.62 eV at a charge of 0. A localised carrier's energy is from an orbital of the distorted cell without it, and moves with its band edge from r²SCAN to HSE06. Counted from the valence-band top, the runs put the level (+1/0) at 1.93 eV.", "With the Fermi level less than 1.30 eV above the valence-band top its energy is below zero, so it would form until it had pushed the Fermi level back.", "Only the nearest neighbours are listed, so longer bonds may be left out. HSE06 often makes so wide a gap too narrow, by a few tenths of an eV or, in the widest, by over 2 eV, so levels may lie further from one edge or both than is given, and one just inside the true gap may be missed. The edges' error also passes into the formation energies of charged states, and of those with a shallow or localised carrier."], "on_the_method": {"known_error": "Twenty donors' levels were 0.15 eV from measured ones on average, but the seven deeper than 0.1 eV were 0.4 off and the worst 1.4; formation energies were 0.5 eV off for Schottky and Frenkel pairs, nearly all in halides, and a like calculation of neutral oxygen vacancies was 0.8 eV off."}}, "run_times": {"this_property": ["Our DFT code, r²SCAN single point (34 atoms, 24 k-points): 18 s on 4 vCPUs (AMD EPYC).", "Our DFT code, HSE06 single point with band energies (34 atoms, 24 k-points, bands at 3 k-points): 4.2 min on 32 vCPUs (AMD EPYC).", "Our DFT code, r²SCAN single point with band energies (34 atoms, 48 k-points, bands at 4 k-points): 16 s on 16 vCPUs (AMD EPYC).", "Our DFT code, r²SCAN DFPT Γ-point phonons, permittivity and Born charges with their ground state (34 atoms, 40 k-points, further k-points of its own for the field's response): 3.6 min on 16 vCPUs (AMD EPYC).", "pydefect, finite-size charge corrections, 18 runs: 2 to 4 s each on 4 vCPUs (AMD EPYC), summing to 54 s.", "Its runs, timed or not, include those on the perfect crystal, and any on an element, but not those behind its hull of competing phases."]}}